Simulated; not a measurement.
{"formula": "BaB2TeO6", "space_group": "R-3", "property": "Bader charges", "method": {"name": "r²SCAN, with Bader's analysis of the density", "program": "our DFT code", "known_error": "In our tests on over 100 crystals, our DFT code's and VASP's mean charges of an element differed by 0.01 e in the median, and by about 0.3 e at most, in perchlorates, where our DFT code's match a calculation with all the electrons."}, "notes": ["A Bader charge is not an oxidation state: in a salt it's usually smaller, and in an alloy it also counts how the atoms share the space.", "Our own script averages the atoms' charges, and gives any maximum of the density on a bond between two like atoms of a non-metal or metalloid to those atoms.", "The values leave out spin–orbit coupling.", "The remaining notes are on the crystal's structure and ground state.", "The gap in r²SCAN is typically 20 to 30% too narrow, by our tests."], "values": {"mean_charges_e": {"Ba": 1.69, "B": 2.4, "Te": 2.5, "O": -1.5}, "mean_basin_volumes_Å3": {"Ba": 24.8, "B": 1.8, "Te": 13.8, "O": 16.1}}, "structure": {"cell": {"a": 5.14, "c": 18.147}, "sites": [["Ba", "3a", 0, 0, 0], ["B", "6c", 0, 0, 0.2358], ["Te", "3b", 0, 0, 0.5], ["O", "18f", 0.0423, 0.43, 0.9056]], "relaxed_in": "r²SCAN", "starting_structure": "a calculated one from the Open Quantum Materials Database"}, "ground_state": {"method": "r²SCAN", "program": "our DFT code", "energy_above_hull_meV_per_atom": 136, "magnetic_order": "none"}, "run_times": {"this_property": ["Our DFT code, r²SCAN single point with Bader charges (10 atoms, 320 k-points): 15 s on 4 vCPUs (AMD EPYC)."]}}